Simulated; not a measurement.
{"formula": "Gd2Ni2Sn", "space_group": "Cmmm", "property": "plasma frequency and Fermi velocity", "method": {"name": "r²SCAN", "program": "The DFT code and BoltzTraP2 26.3.1", "known_error": "In our tests on 28 metals, its plasma frequencies missed the measured ones by 13% in the median and were mostly too high, most of all in the magnets Fe and FeSn, at 1.7 and 2.6 times the measured."}, "notes": ["The sums over the Fermi surface are at 300 K, without spin–orbit coupling. The plasma frequency is Drude's, unscreened. All electrons are taken to have one mean free path λ, which isn't calculated. Correlations that make electrons heavier are left out.", "These are the figures of the magnetic order that is given, and can change much with that order.", "The remaining notes are on the crystal's structure and ground state.", "r²SCAN can choose the wrong magnetic order in a metal."], "caution": "Some of these results are doubtful; see the notes after them.", "values": {"plasma_frequency_eV": 3.64, "rms_fermi_velocity_1e5_m_per_s": 3.91, "resistivity_times_mean_free_path_1e-16_ohm_m2": 16.1, "lowest_plasma_frequency_eV": 2.34, "highest_plasma_frequency_eV": 4.19, "resistivity_times_mean_free_path_along_best_axis_1e-16_ohm_m2": 12.4, "resistivity_times_mean_free_path_along_worst_axis_1e-16_ohm_m2": 30.3}, "structure": {"cell": {"a": 3.981, "b": 13.906, "c": 3.715}, "sites": [["Gd", "4i", 0, 0.1363, 0], ["Ni", "4j", 0, 0.3018, 0.5], ["Sn", "2c", 0.5, 0, 0.5]], "relaxed_in": "r²SCAN", "starting_structure": "a calculated one from the Open Quantum Materials Database"}, "ground_state": {"method": "r²SCAN", "program": "dft", "energy_above_hull_meV_per_atom": 34, "magnetic_order": "antiferromagnetic", "kind_of_order_is_decided_in_this_method": false}, "notes_on_the_results": {"notes": ["The plasma frequency is 4.19 eV along a, 4.11 along c and 2.34 along b, with a root mean square of 3.64. On their own k-mesh, these sums have 0.68 states per eV and atom at the Fermi level.", "The resistivity times λ is 12.4 × 10⁻¹⁶ Ω m² along a, 13.7 along c and 30.3 along b, with a harmonic mean of 16.1.", "A check of the slopes at some points suggests that the interpolation makes the plasma frequency about 5% too low.", "The remaining notes are on the crystal's structure and ground state.", "The magnetic order is undecided, since the lowest states are too close to rank with confidence."]}, "run_times": {"this_property": ["r²SCAN single point with band energies, 38 runs (10 atoms, 480 k-points, spin-polarised): from 26 s (bands at 384 k-points) to 2.1 min (bands at 458 k-points) on 16 vCPUs, summing to 39 min.", "BoltzTraP2, band interpolation and Boltzmann transport, 4 runs (10 atoms, 14 bands): from 5 s (454 irreducible k-points) to 12 s (1,151 irreducible k-points) on 4 vCPUs (AMD EPYC), summing to 30 s.", "BoltzTraP2, band interpolation and Boltzmann transport, 2 runs (10 atoms, 14 bands): 35 s (3,306 irreducible k-points) and 4.6 min (8,685 irreducible k-points) on 32 vCPUs (AMD EPYC).", "Together these used 13 vCPU-hours."]}}